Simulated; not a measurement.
{"title": "The residual resistivity of Al3Sc (L12) with W on sites of Al, 5.8 for each 100 of all its sites, which is 8% of its Al sites", "composition, at.%": {"Sc": 25.0, "Al": 69.2, "W": 5.8}, "the perfect crystal": "Al3Sc (L12), Pm-3m (221)", "series": ["The residual resistivity of Al3Sc (L12) with W on sites of Al", "The residual resistivity of Al3Sc (L12) with defects, about 6 for each 100 of all the crystal's sites", "The residual resistivity of aluminides with W on sites of Al, about 6 for each 100 of all the crystal's sites"], "method": "The Kubo–Greenwood formula, summed by our own script on the levels and velocities of plane-wave PAW DFT in VASP 6.6.1, in r²SCAN, PBEsol and LDA, all on structures that PBEsol relaxed at 400 eV on 2×2×2 k-points. Each method has one self-consistent run on each cell, on 8 other inequivalent k-points, at 400 eV, with a Gaussian smearing of 0.1 eV and the PBE PAW datasets Al, Sc_sv and W. The runs have no spin, and no moments were tried. A periodic cell conducts perfectly by itself, so each one's conductivity, as a mean over directions, was summed with an added scattering rate η of 0.1 to 0.5 eV (a Lorentzian's half width), and fitted to 1/(ρ + aη) + cη. The result is the cells' mean ρ, and the extrapolation is our own. The atoms are at rest, so it leaves out phonons, as well as grain boundaries, surfaces, spin–orbit coupling and localisation beyond the cell.", "structures found by": "Three supercells of different shapes each had 52 Sc and 156 Al sites. In each, 12 random Al atoms were replaced by W. Each cell was shaken and relaxed on the learned potential PET-MAD, and PBEsol then relaxed its atoms and its cell. The disorder is frozen in, and wasn't annealed. We didn't calculate whether the crystal would hold so much, or would hold it in this form, so a real film may instead have other defects, clusters or a second phase.", "our tests": "We compared about 680 of our results with about 3 defects for each 100 sites, in PBEsol, with the dilute limit by another method and program, which they needn't match exactly. In hosts with ample carriers, about 530 defects with no spin gave a median of 0.99 times that limit, with four fifths between 0.78 and 1.22 times, and all between 0.3 and 2.5. Another 70 weak scatterers, whose limit is under 5 µΩ·cm, gave 0.8 to 2.3 times, and 34 that were run with spin 0.2 to 1.9. In semimetals and other hosts with few carriers, 46 gave 0.1 to 3.3 times. That leaves out the cases that we call unresolved and ten whose guests lay in another place, and no larger amount was compared. The functionals share these errors, so their spread is no bound on them.", "lab check": "This method narrowly passed its lab check on crystals. r²SCAN (or PBEsol, for three with moments) was off by a factor of 1.32 on average, where our limit for passing is 1.35, against the measured residual resistivities of 21 crystals with 2 to 26% of vacancies or solutes. It gave 0.6 to 1.3 times the measured value, but 3.5 times for one nitride whose perfect crystal is unstable. It put in the right order all ten pairs that differ only in amount, and whose measured values differ by over 20%. None had interstitials or exchanged atoms, and none was of NiAl, TiN, Ru, Mo, Rh or Ir.", "results": {"r²SCAN": {"the residual resistivity, in µΩ·cm": 122, "the same from each cell alone, µΩ·cm": [122, 131, 114], "the same from η of 0.2 to 0.6 eV, µΩ·cm": 124, "the same for the perfect crystal, which should give zero, µΩ·cm": 0.2, "states at the Fermi level, per eV and atom": 0.36, "the perfect crystal's states there": 0.29}, "PBEsol": {"the residual resistivity, in µΩ·cm": 124, "the same from each cell alone, µΩ·cm": [123, 132, 117], "the same from η of 0.2 to 0.6 eV, µΩ·cm": 125, "the same for the perfect crystal, which should give zero, µΩ·cm": 0.3, "states at the Fermi level, per eV and atom": 0.39, "the perfect crystal's states there": 0.31}, "LDA": {"the residual resistivity, in µΩ·cm": 125, "the same from each cell alone, µΩ·cm": [124, 133, 118], "the same from η of 0.2 to 0.6 eV, µΩ·cm": 126, "the same for the perfect crystal, which should give zero, µΩ·cm": 0.3, "states at the Fermi level, per eV and atom": 0.4, "the perfect crystal's states there": 0.31}}, "the methods' range, as % of their mean": 2, "the resistivity over the number of defects for each 100 of all the sites, µΩ·cm": {"r²SCAN": 21, "PBEsol": 21, "LDA": 22}, "each element's rough share of the states at the Fermi level within the atoms' spheres, in r²SCAN, %": {"Sc": 51, "Al": 21, "W": 28}, "the relaxed cells, in PBEsol": {"density, g/cm³": 3.97, "the perfect crystal's density, g/cm³": 3.09, "swelling over the perfect crystal with as many sites, % by volume (unsure by 0.5 points or more)": 0.1, "the largest principal strain of any cell against the perfect crystal, at equal volumes, % (unsure by up to 2 points)": 0.3, "rms move of the atoms from their sites, Å": 0.07, "shortest and typical distance from an atom of the first element to the nearest of the second, Å": {"W–W": [2.53, 3.04], "W–Sc": [2.81, 2.87], "W–Al": [2.72, 2.76], "Sc–Sc": [3.96, 4.04], "Sc–Al": [2.78, 2.85], "Al–Al": [2.73, 2.83]}}, "the first cell": {"vectors, Å": [[0.017, 8.155, -12.236], [0.012, 12.247, 8.167], [16.3, 0.021, -0.008]], "atoms, Å": [["Al", 0.04, 10.18, -10.21], ["Al", 2.07, 8.18, -10.21], ["Al", 2.06, 2.06, -0.1], ["Al", 0.12, 6.07, -2.03], ["Al", 2.09, 6.09, -3.97], ["Al", 16.29, 6.14, 2.02], ["Al", 2.05, 4.06, 2.04], ["Al", 2.08, 6.07, -0.08], ["Al", 16.29, 10.22, -6.13], ["Al", 2.07, 8.17, -6.1], ["Al", 2.05, 10.19, -8.15], ["Al", 16.31, 10.24, -2.04], ["Al", 2.07, 8.16, -2.04], ["Al", 2.06, 10.22, -4.07], ["Al", 16.24, 10.21, 2.07], ["Al", 2.03, 8.17, 2.02], ["Al", 2.05, 10.23, 0.0], ["Al", 16.15, 10.15, 6.04], ["Al", 2.06, 16.3, -6.16], ["Al", 2.05, 10.19, 4.05], ["Al", 16.23, 14.33, -6.1], ["Al", 2.05, 12.25, -6.11], ["Al", 2.04, 6.11, 4.06], ["Al", 16.31, 14.36, -2.11], ["Al", 2.09, 12.34, -2.04], ["Al", 2.11, 14.32, -4.03], ["Al", 0.03, 14.28, 2.05], ["Al", 2.03, 12.23, 2.04], ["Al", 2.07, 14.31, -0.07], ["Al", 0.09, 2.08, -2.03], ["Al", 2.04, 12.19, 6.13], ["Al", 2.07, 14.32, 4.21], ["Al", 0.08, 18.29, -2.03], ["Al", 2.07, 18.31, -4.01], ["Al", 0.08, 6.13, -6.11], ["Al", 2.05, 4.08, -6.1], ["Al", 2.05, 6.07, -8.23], ["Al", 4.16, 10.17, -10.15], ["Al", 6.12, 8.24, -10.16], ["Al", 6.12, 2.04, -0.09], ["Al", 4.09, 6.03, -2.02], ["Al", 6.11, 6.1, -3.99], ["Al", 4.18, 6.17, 2.02], ["Al", 6.11, 3.97, 2.13], ["Al", 6.11, 6.13, 0.0], ["Al", 4.18, 10.21, -6.16], ["Al", 6.13, 8.26, -6.15], ["Al", 4.1, 10.23, -2.02], ["Al", 6.12, 8.17, -2.03], ["Al", 6.12, 10.23, -4.05], ["Al", 4.18, 10.16, 2.04], ["Al", 6.13, 10.18, 0.09], ["Al", 4.11, 10.22, 6.09], ["Al", 6.15, 16.33, -6.12], ["Al", 6.12, 10.17, 3.98], ["Al", 4.14, 14.27, -6.15], ["Al", 6.13, 12.17, -6.17], ["Al", 6.12, 6.19, 3.99], ["Al", 6.06, 12.34, -2.02], ["Al", 6.09, 14.3, -4.01], ["Al", 4.07, 14.27, 2.08], ["Al", 6.12, 12.3, 2.04], ["Al", 6.07, 14.3, -0.07], ["Al", 4.05, 2.1, -2.04], ["Al", 6.14, 12.33, 6.11], ["Al", 6.13, 14.31, 4.17], ["Al", 4.05, 18.32, -2.04], ["Al", 6.09, 16.26, -2.04], ["Al", 6.14, 18.38, -4.06], ["Al", 4.1, 6.16, -6.09], ["Al", 6.14, 16.32, 2.02], ["Al", 6.12, 6.11, -8.19], ["Al", 8.07, 10.19, -10.12], ["Al", 10.19, 8.18, -10.21], ["Al", 10.12, 2.06, -0.07], ["Al", 8.06, 6.09, -2.02], ["Al", 10.14, 4.04, -2.05], ["Al", 10.24, 6.14, -4.14], ["Al", 8.05, 6.18, 2.04], ["Al", 10.18, 4.05, 2.03], ["Al", 10.18, 6.12, 0.02], ["Al", 8.08, 10.2, -6.15], ["Al", 10.25, 8.09, -6.11], ["Al", 10.21, 10.18, -8.13], ["Al", 8.15, 10.24, -2.01], ["Al", 10.2, 8.16, -2.03], ["Al", 10.18, 10.2, -4.1], ["Al", 8.08, 10.18, 2.05], ["Al", 10.26, 8.24, 2.04], ["Al", 10.28, 10.23, 0.11], ["Al", 8.13, 10.23, 6.1], ["Al", 10.18, 16.34, -6.13], ["Al", 10.23, 10.23, 4.02], ["Al", 8.11, 14.28, -6.11], ["Al", 10.2, 12.25, -6.11], ["Al", 10.17, 6.11, 4.06], ["Al", 8.17, 14.31, -2.03], ["Al", 10.22, 12.27, -2.02], ["Al", 10.18, 14.29, -4.09], ["Al", 8.17, 14.31, 2.01], ["Al", 10.25, 12.2, 2.06], ["Al", 10.21, 14.31, 0.01], ["Al", 10.13, 12.34, 6.11], ["Al", 10.14, 14.34, 4.12], ["Al", 8.16, 18.38, -2.04], ["Al", 10.2, 16.35, -2.02], ["Al", 10.21, 18.41, -4.13], ["Al", 8.11, 6.16, -6.1], ["Al", 10.25, 4.2, -6.12], ["Al", 10.25, 6.14, -8.07], ["Al", 12.24, 10.2, -10.22], ["Al", 14.3, 8.14, -10.21], ["Al", 14.28, 2.04, -0.02], ["Al", 12.22, 6.13, -2.02], ["Al", 14.28, 4.12, -2.04], ["Al", 14.24, 6.15, -4.15], ["Al", 12.26, 6.09, 2.03], ["Al", 14.27, 4.07, 2.04], ["Al", 14.29, 6.14, 0.0], ["Al", 12.27, 10.22, -6.12], ["Al", 14.23, 8.09, -6.12], ["Al", 14.29, 10.2, -8.17], ["Al", 12.25, 10.23, -2.03], ["Al", 14.3, 8.16, -2.04], ["Al", 14.28, 10.2, -4.11], ["Al", 14.25, 8.24, 2.06], ["Al", 14.23, 10.22, 0.07], ["Al", 12.38, 10.17, 6.08], ["Al", 12.32, 14.31, -6.07], ["Al", 14.28, 12.32, -6.08], ["Al", 14.29, 14.3, -8.11], ["Al", 12.3, 14.31, -2.1], ["Al", 14.29, 12.35, -2.1], ["Al", 12.25, 14.33, 2.06], ["Al", 14.25, 12.18, 2.09], ["Al", 14.3, 14.32, 0.03], ["Al", 12.24, 2.07, -2.03], ["Al", 14.27, 12.2, 6.07], ["Al", 14.31, 14.34, 4.09], ["Al", 12.27, 18.38, -2.06], ["Al", 14.29, 16.28, -2.08], ["Al", 14.29, 18.31, -4.14], ["Al", 14.24, 4.2, -6.11], ["Al", 14.25, 6.14, -8.08], ["Sc", 0.04, 20.38, -4.07], ["Sc", 0.03, 4.09, -4.07], ["Sc", 0.02, 4.08, 0.01], ["Sc", 0.03, 8.15, -8.16], ["Sc", 0.04, 8.17, -4.07], ["Sc", 0.03, 8.17, -0.02], ["Sc", 0.02, 8.12, 4.05], ["Sc", 0.03, 12.22, -8.16], ["Sc", 16.31, 12.26, -4.1], ["Sc", 16.3, 12.27, 0.0], ["Sc", 0.02, 12.25, 4.08], ["Sc", 0.07, 16.32, -4.09], ["Sc", 0.03, 16.31, 0.04], ["Sc", 4.09, 20.38, -4.09], ["Sc", 4.1, 4.08, -4.12], ["Sc", 4.1, 4.05, 0.05], ["Sc", 4.08, 8.15, -8.16], ["Sc", 4.1, 8.19, -4.06], ["Sc", 4.07, 8.18, -0.01], ["Sc", 4.08, 8.16, 4.07], ["Sc", 4.08, 12.24, -8.16], ["Sc", 4.08, 12.26, -4.1], ["Sc", 4.07, 12.26, 0.04], ["Sc", 4.06, 12.22, 4.08], ["Sc", 4.12, 16.35, -4.16], ["Sc", 4.11, 16.35, 0.08], ["Sc", 8.14, 12.26, 8.16], ["Sc", 8.14, 4.12, -4.14], ["Sc", 8.14, 4.09, 0.06], ["Sc", 8.16, 8.14, -8.15], ["Sc", 8.15, 8.18, -4.04], ["Sc", 8.18, 8.18, -0.01], ["Sc", 8.16, 8.17, 4.08], ["Sc", 8.18, 12.25, -8.14], ["Sc", 8.16, 12.25, -4.06], ["Sc", 8.18, 12.28, 0.01], ["Sc", 8.14, 12.28, 4.06], ["Sc", 8.18, 16.35, -4.08], ["Sc", 8.18, 16.35, 0.01], ["Sc", 12.23, 0.02, -0.01], ["Sc", 12.25, 4.1, -4.06], ["Sc", 12.24, 4.09, 0.0], ["Sc", 12.25, 8.18, -8.18], ["Sc", 12.24, 8.18, -4.06], ["Sc", 12.25, 8.15, 0.0], ["Sc", 12.19, 8.08, 4.09], ["Sc", 12.23, 12.22, -8.17], ["Sc", 12.22, 12.24, -4.09], ["Sc", 12.27, 12.3, 0.02], ["Sc", 12.22, 12.34, 4.12], ["Sc", 12.18, 16.37, -4.07], ["Sc", 12.25, 16.34, 0.0], ["W", 2.1, 4.08, -2.03], ["W", 2.19, 16.2, -2.02], ["W", 6.17, 3.99, -2.02], ["W", 6.13, 10.19, -8.13], ["W", 6.13, 8.17, 2.02], ["W", 3.98, 14.42, -2.04], ["W", 8.03, 2.2, -2.05], ["W", 12.35, 10.21, 2.19], ["W", 14.26, 16.27, -6.09], ["W", 14.19, 10.17, 4.01], ["W", 14.28, 14.41, -4.16], ["W", 12.24, 6.14, -6.12]]}, "run_times": ["relaxations with the learned potential PET-MAD, and not DFT, 4 runs (208 atoms): 27 to 47 s each on 4 vCPUs (AMD EPYC).", "PBEsol relaxation, in VASP, 4 runs (208 atoms): 578 to 1,930 s each on 32 vCPUs (AMD EPYC).", "r²SCAN single point with optical matrix elements, in VASP, 6 runs (208 atoms): 1,644 to 2,722 s each on 32 vCPUs (AMD EPYC).", "PBEsol single point with optical matrix elements, in VASP, 6 runs (208 atoms): 1,026 to 2,808 s each on 32 vCPUs (AMD EPYC, Intel Xeon).", "LDA single point with optical matrix elements, in VASP, 6 runs (208 atoms): 1,323 to 2,009 s each on 32 vCPUs (AMD EPYC, Intel Xeon)."]}